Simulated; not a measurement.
{"film": "amorphous In–Si–Zn oxide (In:Si:Zn = 3:1:2)", "defect": "a proton", "series": "Protons in whole cells of amorphous oxides, from film to film", "method": "Plane-wave PAW DFT in our DFT code, at the one k-point (¼, ¼, ¼) and at the film's own fixed lattice. r²SCAN found the structures, with the middle of a smooth cutoff at 330 eV in the searches and then at 540 eV. HSE06, DD-PBE0 and HISS are single points at those structures, at 510 eV. DD-PBE0 has 1/ε∞ = 0.282 of exact exchange, by the film's calculated ε∞, and HISS is a double range-separated hybrid. An even number of electrons was relaxed without spin, and then tested for a lower magnetic state in r²SCAN, but not in the hybrids. \"HSE06, relaxed\" has each structure converged again in HSE06. The search alone was at the k-point (½, ½, ½). A site is named by the metals about its O in the perfect film. The proton was relaxed from three starts on every O, and from more on the lower ones, with no anneal of the film. The hydride was relaxed in holes throughout the cell, and again about the lowest. A minimum or a hop wasn't kept if its atoms that move over 0.5 Å are 20 or more, and form a chain across the cell, and so join their own images. A glass can relax for good when it's disturbed. So at low or limiting minima the defect was undone and the film relaxed, and any gain of over 0.05 eV was added back there, and at each minimum that is nearer to that film than to the first. That test can miss a gain, so a low site may still owe some of its depth to one. It can also find a gain that a form hadn't taken, which puts that form too high. At −1, H was also searched throughout the cell as a hydroxyl beside two electrons that metals trap, mostly by drawing two metals together as the O between them made way, or by making room for a lone pair on any Sn, Sb or Ge. That search was at (¼, ¼, ¼), and passed over any form whose undoing left the glass itself lower. Each such form has its own correction for images. It had no hops, so how fast it arises is unknown. The table's energies are r²SCAN single points at 540 eV on the search's structures. An O's lowest minimum may also be one that the search for hops came upon, and the low sites were searched hardest. The cell's lowest were relaxed again at 540 eV. A formation energy has the Fermi level at the same method's conduction edge, with the atoms at rest, counts O from ½O₂ and H from ½H₂, and has Kumagai and Oba's correction for a charge's images, as the mean over the cell's converged structures at that charge. The level is the Fermi level at which the lowest forms that were found at the two charges tie, wherever they lie in the cell. It's counted from that edge, so one in the gap is negative. Lengths, charges and harmonic wavenumbers are r²SCAN's. A metal counts as bonded to O and to H within 2.65 and 2.45 Å for In, 2.15 and 1.95 Å for Si and 2.5 and 2.25 Å for Zn. A bond to O is broken or made if it passes that by 0.15 Å on both sides.", "film's_making": "The film is modelled by 6 cubic and periodic cells of 145 atoms, with no surface and no hydrogen of their own. They're fully oxidised (In at +3, Si at +4, Zn at +2), so no cation dopes them, and they have no carriers. A learned potential cooled each from a melt, at 30 K/ps from 1,900 to 700 K, at no pressure. Its cations began mixed at random, and cells so small can't show whether they would separate. r²SCAN relaxed the cells to zero pressure, though a cube keeps a shear stress, mostly of 1 to 2 GPa, and aged them: it put a vacancy (neutral, and +2) or a proton at each O, or a hydride beside each metal atom, relaxed, undid that and relaxed again, and kept forms that were over 0.04 eV lower with no O–O or metal–metal bond. A wider search can still find lower ones. A sputtered or ALD film isn't made so, and its structure may differ.", "known_errors": "The following tests are of the same methods in amorphous In–Ga–Zn oxides, and not in this film. In six cells of different compositions, r²SCAN's search for the proton went on with more starts at every O and about 70% more hops, which lowered the lowest site in one, by 0.06 eV. An anneal by a learned potential, of 32 ps at up to 900 K, then led to a deeper site in two, by 0.12 and 0.18 eV (9 and 15% of the long-range barrier), or in all six, by up to 0.5, if changes that span the cell count. None of those cells was of lowered density. Some of a site's depth in a hybrid may be a gain of the film's that r²SCAN lacks. The remaining tests were of defects at single sites in such films. Forms in five compositions were relaxed again in cells eight times as large, in r²SCAN at the lower cutoff and with no new search. Some bare vacancies then gave their electrons to the band, and fell by 0.4 to 1.5 eV (30% of r²SCAN's gap or more), so the small cell can hold forms that a film wouldn't. They were all three neutral ones whose filled level lay within 0.3 eV of the conduction edge, three of 13 from there to 0.7, and seven of nine at +1 within 0.6, but none of 13 deeper forms. With electrons kept at the defect, 39 levels moved by 0.05 eV (root mean square; 4% of that gap), and 81 formation energies by 0.06, but 20 others, in which more than five atoms move over 0.5 Å, by 0.18 (15%). At the same structures, 16 r²SCAN levels differed in VASP by 0.04 eV, and 40 formation energies by 0.07 (root mean squares; 3 and 5% of the gap). From each method's conduction edge, 29 levels lay on average 0.57 eV higher in r²SCAN than in the RPA with G₀W₀'s edge, and 0.40 higher in HSE06 (19 and 14% of G₀W₀'s gap). DD-PBE0's and HISS's differed from the RPA's by 2 and 5% of it (root mean squares), though their gaps are 17% wider. Those tests were made before the hydroxyl was searched at −1. With about twice the starts its energy stayed within 0.05 eV at 17 of 24 sites, fell at six, by up to 0.3 eV (about 25% of r²SCAN's gap), and rose at one, by 0.4. A site then also starts from the whole cell's other minima, which lowered about one in eight, by a median of 0.3 eV and up to 1.2. Others may be missed by as much. In cells eight times as large, 20 forms with two electrons trapped beside one H were relaxed again too. Five of the nine whose filled level lay over r²SCAN's conduction edge or within 0.3 eV of it gave them to the band, but none of 11 deeper ones. With their electrons kept, their levels moved by 0.05 eV (root mean square; 3% of r²SCAN's gap). With the hydroxyl, 13 r²SCAN levels differed in VASP by 0.02 eV (2% of the gap), and 11 lay on average 0.57 eV over the RPA's, HSE06's 0.36 over, DD-PBE0's 0.04 under and HISS's 0.06 over (19, 12, 1 and 2% of G₀W₀'s gap). The correction for images puts its whole charge at the H, which by a model of two point charges lowers its level by about 0.02 eV.", "lab_check": "Nothing that this method gives for defects in this film has been checked against measurements. Against six measured amorphous oxides with Sn or Mg, HSE06's gaps were on average 31% too narrow, and HISS's and DD-PBE0's 12 and 15% off (root mean squares). What follows is of the same method in oxides of In, Ga and Zn alone. We found no measured thermodynamic level or formation energy of this defect in an amorphous film, so those and their trends with composition are unchecked. r²SCAN and HSE06 make H a shallow donor in crystalline ZnO, In₂O₃ and β-Ga₂O₃, as H or muonium is observed to be, while DD-PBE0 and HISS put its (+1/−1) level 0.3 eV under β-Ga₂O₃'s conduction edge. In dense amorphous InGaZnO₄ each method makes the lowest H⁺ stabler than the lowest H⁻ up to the conduction edge, in all eight cells, and in HSE06 no neutral atom was stable at any of 58 sites, as measured carriers and muons imply. A hydroxyl beside two trapped electrons, which was searched after that check, is stabler than the cell's lowest H⁺ at the edge in one of them in DD-PBE0 and HISS, and in none in r²SCAN or HSE06. With no bar set, H⁻'s filled level there (at the 50 or so sites where it stood out from the valence band) was on average 27% shallower in HSE06 than a measured state that grows with H but may be OH's, and 3 to 6% deeper in HISS and DD-PBE0. Five of hydrogen's harmonic wavenumbers in crystalline ZnO and In₂O₃ were 5.3% from measured ones in r²SCAN (root mean square, with the stretches' anharmonicity taken out), which just misses our bar of 5%. HSE06's gap of amorphous InGaZnO₄ is 21% under measured ones, and DD-PBE0's and HISS's are 8 to 9% over.", "cell": {"name": "cell 3", "atoms": "In30 Si10 Zn20 O85", "side_Å": 12.24, "film's_density_g/cm³": 5.81, "defects_per_cm³": "5e+20"}, "table_in_r²SCAN": {"columns": "the O and its metals; and at its lowest minimum, H's distances to that O and to the next in Å, the furthest move of an atom of the film in Å, and the energy. Energies are in eV, over the table's lowest.", "rows": ["61 In4 0.970 2.18 0.6 0.66", "62 SiZn2 0.967 2.51 0.3 1.48", "63 In3 1.009 1.63 0.6 0.49", "64 In2Si 0.989 1.82 2.0 1.29", "65 In2SiZn 1.055 1.45 0.5 1.01", "66 In3Zn 0.971 2.72 1.4 0.59", "67 In3 0.972 2.42 0.2 0.72", "68 InSiZn 1.053 1.43 0.6 0.87", "69 In4 0.992 1.61 0.7 0.93", "70 In2Zn3 1.008 1.58 0.8 1.79", "71 In2Si 1.020 1.59 0.7 0.81", "72 In4 0.989 1.84 0.8 0.51", "73 InSiZn 1.044 1.48 0.7 0.82", "74 In2Zn2 0.975 2.12 1.7 0.65", "75 In2Si 0.991 1.85 0.3 1.82", "76 In2Si 1.027 1.51 0.7 0.82", "77 InSiZn2 0.997 1.64 0.5 1.09", "78 In4 1.022 1.55 0.7 1.11", "79 In3Zn 0.978 1.79 1.0 0.61", "80 InZn3 0.977 1.94 0.8 1.06", "82 In2Zn2 0.998 1.62 1.0 0.00", "83 SiZn 0.983 1.96 0.7 0.54", "84 In2Zn 0.979 1.86 0.6 0.09", "85 InSiZn 0.970 2.11 0.8 0.99", "86 In2SiZn 1.014 1.62 0.3 1.61", "87 SiZn2 0.968 2.54 0.3 0.72", "89 In3Zn 0.991 1.89 1.9 0.84", "91 In2Zn2 1.021 1.48 1.0 0.14", "92 In2Zn2 0.972 2.31 0.9 1.13", "93 InZn2 0.975 1.79 0.7 0.49", "94 SiZn2 0.980 2.15 0.7 0.72", "95 In3Zn 0.976 2.03 1.3 1.03", "96 InSiZn 0.967 2.15 0.4 1.42", "97 In2Zn2 1.018 1.54 0.6 0.47", "98 In2Zn2 1.022 1.53 1.3 0.24", "99 In3Zn 0.996 1.81 0.8 0.76", "100 In3 0.987 1.70 0.2 0.63", "101 In3 0.988 1.86 0.5 0.40", "102 In2Zn2 0.982 1.91 0.7 1.03", "103 In4 0.988 1.77 0.6 1.37", "104 In3 0.968 2.59 0.8 0.79", "106 In3Zn 0.981 1.94 0.8 1.04", "107 In2Zn2 0.996 1.65 0.6 0.83", "108 In3 0.977 2.18 0.5 0.15", "109 InSiZn 0.999 1.68 0.6 0.83", "110 In2Zn2 0.972 2.11 0.4 1.04", "111 In2Zn2 0.982 1.82 0.7 0.99", "112 In2Si 0.981 1.94 0.2 1.46", "114 In2Si 0.973 2.55 0.2 1.68", "115 In2Zn2 0.993 1.61 0.5 1.09", "116 InSiZn 1.008 1.71 0.5 1.50", "117 InSiZn 1.036 1.53 0.6 0.95", "118 InSiZn 1.018 1.65 0.7 0.79", "119 In2Zn2 0.991 1.82 1.3 0.78", "120 InSiZn 0.998 1.79 0.5 1.64", "121 InSiZn 0.995 1.70 0.9 1.68", "122 In4 1.006 1.62 0.7 0.67", "123 InSiZn 1.047 1.49 0.8 1.52", "124 In3Zn 0.983 1.95 0.5 0.45", "125 InZn3 0.969 2.53 0.8 0.66", "126 In4 0.983 1.75 0.7 0.96", "127 In3 0.987 1.83 1.2 0.55", "128 In3Zn 0.995 1.90 0.5 1.40", "130 InSiZn 1.008 1.56 0.7 0.48", "131 InSiZn 0.985 1.66 0.7 0.91", "132 In3Zn 0.994 1.73 0.7 0.66", "133 In3Zn 0.976 1.95 0.5 0.76", "134 InSiZn 0.999 1.65 0.4 1.16", "135 InZn3 0.999 1.70 0.5 0.86", "136 In2Zn 0.987 1.67 0.7 0.08", "137 In2Zn 0.971 2.26 0.3 0.46", "138 In2Zn2 0.979 2.06 0.8 0.54", "139 InSiZn 0.996 1.92 0.4 1.26", "140 InZn3 0.978 2.06 0.8 0.37", "141 InSiZn 1.000 1.64 0.4 1.07", "142 In3Zn 0.982 1.78 0.5 0.71", "143 InSiZn2 0.972 1.86 1.1 0.43", "144 In2Si 1.049 1.53 0.7 0.98"], "mean_eV": 0.87, "standard_deviation_eV": 0.42, "mean_by_metals_eV": {"In2Zn": "0.21 at 3 sites", "In3": "0.53 at 7 sites", "In2Zn2": "0.69 at 13 sites", "InZn3": "0.74 at 4 sites", "In3Zn": "0.80 at 11 sites", "In4": "0.89 at 7 sites", "SiZn2": "0.97 at 3 sites", "InSiZn": "1.12 at 16 sites", "In2Si": "1.27 at 7 sites"}}, "O_on_which_no_minimum_was_kept": {"In2Si": 3, "InSi2": 1, "InSi": 1, "Si2Zn": 1, "In2SiZn": 1}, "cell's_gap_eV": {"r²SCAN": 1.43, "HSE06": 2.52, "DD-PBE0": 3.53, "HISS": 3.43, "HSE06, relaxed": 2.62}, "lowest_at_charge_+1": [{"site": "O 82 (In2Zn2)", "its_metals_in_the_perfect_film_(and_how_many_O_each_has)": "Zn at 2.04 Å (4 O), In at 2.06 Å (5 O), Zn at 2.09 Å (4 O), In at 2.20 Å (5 O)", "hydrogen_is": "a hydroxyl", "hydrogen": [{"nearest_O_Å": 0.997, "next_O_Å": 1.62, "between_those_O_Å": 2.6, "nearest_O's_metals": "In at 2.08 Å (5 O), In at 2.19 Å (5 O)", "Bader_charge_e": 0.62}], "H's_wavenumbers_cm⁻¹": [3055, 1234, 804], "film's_change": {"furthest_move": "Zn by 0.98 Å", "move_over_0.5_Å": "2 Zn and 1 O", "bonds_broken": "2 Zn–O", "bonds_made": "2 Zn–O"}, "atoms_within_3.5_Å_xyz": "H 0.00 0.00 0.00; O 0.17 0.96 0.23; O -0.38 -1.58 -0.02; Zn 1.25 -1.79 -1.13; In -1.40 1.21 1.72; In 2.17 1.42 -0.07; O -0.14 -0.22 2.69; O -1.66 0.98 -2.15; O 2.76 -0.45 -0.99; In -0.09 -2.29 1.98; O -1.99 2.63 0.15; O 1.75 1.90 -2.15; Zn 1.91 -0.07 2.76; In -3.13 -1.51 0.15; Si -1.98 2.47 -1.47", "formation_energy_eV": {"r²SCAN": -1.15, "HSE06": -0.91, "DD-PBE0": -0.49, "HISS": -0.56, "HSE06, relaxed": -0.86}}, {"site": "O 82 (In2Zn2)", "its_metals_in_the_perfect_film_(and_how_many_O_each_has)": "Zn at 2.04 Å (4 O), In at 2.06 Å (5 O), Zn at 2.09 Å (4 O), In at 2.20 Å (5 O)", "hydrogen_is": "a hydroxyl", "hydrogen": [{"nearest_O_Å": 0.992, "next_O_Å": 1.69, "between_those_O_Å": 2.64, "nearest_O's_metals": "In at 2.08 Å (5 O), Zn at 2.11 Å (4 O), In at 2.60 Å (6 O)", "Bader_charge_e": 0.61}], "H's_wavenumbers_cm⁻¹": [3166, 1092, 874], "film's_change": {"furthest_move": "Zn by 0.89 Å", "move_over_0.5_Å": "1 Zn and 1 In", "bonds_broken": "1 Zn–O", "bonds_made": "1 In–O and 1 Zn–O"}, "atoms_within_3.5_Å_xyz": "H 0.00 0.00 0.00; O 0.41 0.79 0.43; O -0.59 -1.57 -0.19; Zn 1.06 -1.77 -1.29; Zn 1.44 -0.02 2.09; O -0.51 -0.25 2.62; In 2.24 1.45 -0.33; In -1.73 1.27 1.80; O 2.67 -0.48 -1.22; In -0.37 -2.30 1.84; O -1.74 0.91 -2.31; O -1.95 2.49 -0.01; O 1.58 1.90 -2.31", "formation_energy_eV": {"r²SCAN": -1.09, "HSE06": -0.88, "DD-PBE0": -0.46, "HISS": -0.56, "HSE06, relaxed": -0.82}}, {"site": "O 91 (In2Zn2)", "its_metals_in_the_perfect_film_(and_how_many_O_each_has)": "Zn at 1.99 Å (4 O), Zn at 2.00 Å (4 O), In at 2.20 Å (6 O), In at 2.26 Å (6 O)", "hydrogen_is": "a hydroxyl", "hydrogen": [{"nearest_O_Å": 1.021, "next_O_Å": 1.48, "between_those_O_Å": 2.42, "nearest_O's_metals": "Zn at 2.11 Å (4 O), In at 2.17 Å (6 O), In at 2.26 Å (6 O)", "Bader_charge_e": 0.64}], "H's_wavenumbers_cm⁻¹": [2614, 1165, 963], "film's_change": {"furthest_move": "In by 0.97 Å", "move_over_0.5_Å": "1 In, 1 Zn and 1 O", "bonds_broken": "1 In–O and 1 Zn–O", "bonds_made": "1 In–O and 1 Zn–O"}, "atoms_within_3.5_Å_xyz": "H 0.00 0.00 0.00; O -0.61 -0.81 0.07; O 1.35 0.60 0.07; Zn 1.74 -0.86 -1.22; O 0.06 0.48 2.58; In -0.01 -1.65 2.08; Zn 2.00 0.44 1.92; Zn -0.48 -2.63 -0.98; In -2.77 -0.93 0.08; O -1.24 1.52 -2.31; In -1.39 1.92 2.01; O -1.35 3.00 0.06; O 0.87 -1.39 -2.87; O -2.04 -1.97 -1.86; In 2.79 2.02 -0.36; O -2.15 -1.96 1.92; O 2.47 -2.46 -0.11", "formation_energy_eV": {"r²SCAN": -1.01, "HSE06": -0.87, "DD-PBE0": -0.47, "HISS": -0.61, "HSE06, relaxed": -0.8}}], "lowest_H⁻_at_charge_−1,_from_149_starts": [{"hydrogen_is": "H on metal", "hydrogen": [{"nearest_O_Å": 2.661, "its_metals": "In at 1.85 Å (5 O), In at 2.27 Å (5 O)", "Bader_charge_e": -0.44}], "H's_wavenumbers_cm⁻¹": [1298, 706, 684], "film's_change": {"furthest_move": "O by 2.05 Å", "move_over_0.5_Å": "2 O and 1 Si", "bonds_broken": "1 In–O", "bonds_made": "2 In–O"}, "atoms_within_3.5_Å_xyz": "H 0.00 0.00 0.00; In 0.64 -1.23 1.22; In -0.29 1.11 -1.96; O 2.04 1.23 -1.18; O 1.25 -2.36 -0.72; O 0.50 0.39 2.84; O -2.24 1.31 -1.33; O -2.84 -0.50 0.43; O -1.25 -2.56 0.87; O -1.97 1.95 1.21; O 0.12 2.91 -0.84; Si -2.83 1.10 0.14; O -1.66 -1.98 -1.60; Si -2.40 -1.97 -0.15; Zn 1.95 -1.15 -2.25; O 0.22 -0.47 -3.20; Si 1.70 2.71 -0.53; Zn -1.21 1.24 2.89; O 2.89 -1.32 1.18", "formation_energy_eV": {"r²SCAN": 0.36, "HSE06": 0.21, "DD-PBE0": -0.26, "HISS": -0.28, "HSE06, relaxed": 0.17}}, {"hydrogen_is": "H on metal", "hydrogen": [{"nearest_O_Å": 2.468, "its_metals": "In at 1.94 Å (5 O), In at 1.95 Å (4 O)", "Bader_charge_e": -0.45}], "H's_wavenumbers_cm⁻¹": [1232, 1100, 671], "film's_change": {"furthest_move": "O by 0.93 Å", "move_over_0.5_Å": "1 O", "bonds_broken": "1 In–O", "bonds_made": "1 In–O"}, "atoms_within_3.5_Å_xyz": "H 0.00 0.00 0.00; In -1.52 0.03 1.21; In -0.52 -1.25 -1.40; O 2.24 -0.47 -0.92; O -1.39 -2.09 0.35; O -1.19 2.08 1.30; O -2.62 0.57 -0.61; In 1.50 1.32 -1.98; Si 2.60 -1.09 0.53; O 0.29 -0.03 -2.91; O 1.64 -2.39 0.74; O 2.54 0.08 1.64; O -0.31 2.68 -1.47; In -2.22 2.61 -0.50", "formation_energy_eV": {"r²SCAN": 0.74, "HSE06": 0.6, "DD-PBE0": 0.16, "HISS": 0.23, "HSE06, relaxed": 0.57}}], "level_(+1/−1)_with_H⁻_alone_at_−1,_from_the_conduction_edge_eV": {"r²SCAN": 0.75, "HSE06": 0.56, "DD-PBE0": 0.12, "HISS": 0.17, "HSE06, relaxed": 0.52}, "methods_agree_on_its_sign": true, "lowest_hydroxyls_beside_two_trapped_electrons_at_charge_−1,_from_281_starts": [{"hydrogen_is": "a hydroxyl", "hydrogen": [{"nearest_O_Å": 0.979, "next_O_Å": 1.85, "between_those_O_Å": 2.76, "nearest_O's_metals": "Zn at 2.05 Å (4 O), In at 2.10 Å (6 O)", "Bader_charge_e": 0.6}], "trapped_electrons": {"of_the_highest_filled_level": "In with 4 O has 38% (and gains 0.98 e)"}, "H's_wavenumbers_cm⁻¹": [3441, 959, 808], "film's_change": {"furthest_move": "O by 1.90 Å", "move_over_0.5_Å": "3 O, 1 Zn, 1 In and 1 Si", "bonds_broken": "2 In–O and 1 Zn–O", "bonds_made": "3 In–O and 1 Zn–O"}, "atoms_within_3.5_Å_xyz": "H 0.00 0.00 0.00; O 0.44 0.75 0.46; O -0.67 -1.72 -0.13; Zn 1.40 -0.12 2.05; Zn 0.87 -1.94 -1.29; In 2.29 1.35 -0.33; O -0.52 -0.31 2.65; O 2.38 -0.71 -1.20; In -1.84 1.23 1.99; O -2.00 2.35 0.03; O -1.87 0.79 -2.33; In -0.43 -2.40 1.91; O 1.41 1.77 -2.30; In -3.06 -1.32 -0.05", "formation_energy_eV": {"r²SCAN": -0.07, "HSE06": -0.29, "DD-PBE0": -0.71, "HISS": -0.67, "HSE06, relaxed": -0.35}, "notes": ["Here, in r²SCAN, the highest filled level lies over the conduction edge or within 0.3 eV of it, so in a larger cell the band may take its electrons."]}, {"hydrogen_is": "a hydroxyl", "hydrogen": [{"nearest_O_Å": 1.019, "next_O_Å": 1.46, "between_those_O_Å": 2.48, "nearest_O's_metals": "Zn at 2.01 Å (5 O), Zn at 2.01 Å (4 O), Zn at 2.04 Å (4 O)", "Bader_charge_e": 0.61}], "trapped_electrons": {"of_the_highest_filled_level": "In with 4 O has 20% (and gains 0.63 e), In with 4 O has 16% (and gains 0.49 e)", "closest_of_those_metals": "In–In at 2.72 Å, against 3.28 in the perfect film"}, "H's_wavenumbers_cm⁻¹": [2581, 1264, 1172], "film's_change": {"furthest_move": "O by 2.03 Å", "move_over_0.5_Å": "11 O, 3 Zn and 2 In", "bonds_broken": "7 In–O and 7 Zn–O", "bonds_made": "3 In–O and 5 Zn–O"}, "atoms_within_3.5_Å_xyz": "H 0.00 0.00 0.00; O -0.81 0.30 0.55; O 1.08 -0.65 -0.75; Zn -0.40 -1.88 -1.27; Zn 2.07 -0.45 1.13; Zn -1.49 -1.41 1.42; Zn -2.36 0.42 -0.72; Zn -0.25 1.89 1.65; In 0.95 0.59 -2.44; O -1.16 1.44 -2.10; O 1.57 1.24 2.14; O -0.47 -2.88 0.44; O -2.25 -1.34 -1.67; In -0.50 3.21 -1.07; O 1.43 2.52 -1.83; O -3.25 -0.72 1.07", "formation_energy_eV": {"r²SCAN": 0.1, "HSE06": -0.24, "DD-PBE0": -0.67, "HISS": -0.66, "HSE06, relaxed": -0.28}, "notes": ["The film doesn't go back once this form is undone, but in r²SCAN stays 1.30 eV over where it began, which could hide a gain of its own."]}, {"hydrogen_is": "a hydroxyl", "hydrogen": [{"nearest_O_Å": 0.982, "next_O_Å": 2.03, "between_those_O_Å": 2.76, "nearest_O's_metals": "Zn at 1.97 Å (4 O), In at 2.32 Å (5 O), In at 2.35 Å (6 O)", "Bader_charge_e": 0.61}], "trapped_electrons": {"of_the_highest_filled_level": "In with 3 O has 38% (and gains 1.01 e), In with 5 O has 5% (and gains 0.13 e)", "closest_of_those_metals": "In–In at 3.08 Å, against 3.44 in the perfect film"}, "H's_wavenumbers_cm⁻¹": [3482, 1062, 681], "film's_change": {"furthest_move": "O by 1.92 Å", "move_over_0.5_Å": "3 O and 1 Si", "bonds_broken": "3 In–O", "bonds_made": "2 In–O"}, "atoms_within_3.5_Å_xyz": "H 0.00 0.00 0.00; O -0.06 -0.66 -0.73; O 0.01 2.03 -0.10; O -1.07 -0.98 1.81; Zn -1.87 -0.25 -1.39; In 1.94 -0.18 -1.81; O 1.93 0.26 1.91; In -0.43 -2.68 0.42; Si -1.47 2.28 0.41; O -2.51 1.40 -0.48; O 2.67 1.62 -0.89; Zn 1.65 2.77 0.50; O 2.89 -1.48 -0.47; In 0.65 -1.15 3.01; O -1.74 1.99 2.01; O 1.18 -2.70 1.72", "formation_energy_eV": {"r²SCAN": 0.19, "HSE06": -0.11, "DD-PBE0": -0.56, "HISS": -0.56, "HSE06, relaxed": -0.13}}], "that_level_with_the_lower_of_H⁻_and_a_hydroxyl_beside_two_trapped_electrons_eV": {"r²SCAN": 0.54, "HSE06": 0.31, "DD-PBE0": -0.11, "HISS": -0.03, "HSE06, relaxed": 0.26}, "methods_agree_on_that_one's_sign": false, "note_on_it": "In r²SCAN it rests on a shallow trap, whose electrons the band may take in a larger cell.", "notes": ["The defect was undone at 73 minima of charge +1, and the film gained under 0.05 eV at each."], "run_times": ["rough r²SCAN relaxations of a search, in our DFT code, 146 runs (145 to 146 atoms): 105 to 2,851 s each on 4 vCPUs (AMD EPYC, Intel Xeon).", "r²SCAN single points at the search's sites, with the search for lower states, in our DFT code, 4 runs (146 atoms): 24 to 114 s each on one H100.", "r²SCAN relaxation and single point, in our DFT code, 17 runs (145 to 146 atoms): 152 to 516 s each on 8 vCPUs (AMD EPYC, Intel Xeon).", "single points in HSE06, DD-PBE0, HISS, with the search for lower states, in our DFT code, 31 runs (145 to 146 atoms): 34 to 82 s each on one H100.", "HSE06 relaxation and single point, in our DFT code, 14 runs (145 to 146 atoms): 20 to 29 s each on one H100.", "single points in r²SCAN, HSE06, DD-PBE0, HISS, with the search for lower states, in our DFT code (145 atoms): 94 s on one H100.", "single points in HSE06, with the search for lower states, in our DFT code (145 atoms): 30 s on one H100.", "the whole cell's rough r²SCAN force constants, by finite differences, in our DFT code, 24 runs (146 atoms): 95 to 158 s each on one H100.", "r²SCAN saddle search and single point, in our DFT code, 17 runs (146 atoms): 146 to 798 s each on 8 vCPUs (AMD EPYC, AMD EPYC 9755, Intel Xeon).", "HSE06 saddle search and single point, in our DFT code, 17 runs (146 atoms): 25 to 48 s each on one H100.", "the molecule H₂ in each method, in our DFT code (2 atoms): 59 s on one H200.", "r²SCAN force constants by finite differences, in our DFT code, 12 runs (146 atoms): 148 to 887 s each on 8 vCPUs (AMD EPYC, Intel Xeon)."]}